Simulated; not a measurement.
{"formula": "RbLi6NpO6", "space_group": "R-3m", "property": "effective masses", "method": {"name": "r²SCAN without spin–orbit coupling or phonons, as the bare bands' conductivity masses, averaged over each edge's carriers at 300 K", "program": "The DFT code and BoltzTraP2 26.3.1"}, "notes": ["A carrier's mass is the harmonic mean over directions.", "The distance to the next band is the least at one k-point, among the states within 0.1 eV of the edge.", "The masses are averaged over magnetic domains.", "A density-of-states mass is that of one band with both spins which would hold as many carriers.", "The moments are held in their order, which a real crystal may have lost at 300 K. Another order, even of nearly the same energy, can halve or double a heavy mass.", "In reality an actinide's 5f bands are much changed by spin–orbit coupling and by correlation, which are left out, so the figures for any edge that is made of them are only a rough guide.", "Coordinates of k are in the reciprocal axes of the conventional cell.", "The remaining notes are on the crystal's structure and ground state.", "A partly filled 5f shell has several states in r²SCAN, and a calculation can end in one that is up to 0.1 eV per atom above the lowest, with another gap and another ranking of the magnetic orders.", "The ground state's moments on neptunium are the spins alone, without the orbital moments that spin–orbit coupling brings. The real moments on neptunium, and their order, may be quite different, or they may vanish.", "r²SCAN puts the filled 5f levels of neptunium too high and the empty ones too low, so the real gap may be much wider than r²SCAN's, as it was by 1.5 to 2 eV in our tests of three dioxides.", "With spin–orbit coupling a gap in r²SCAN is usually too narrow, so it needn't be nearer the real one than the gap without.", "r²SCAN can choose the wrong magnetic order, or give one to a crystal that really has none."], "caution": "Some of these results are doubtful; see the notes after them.", "values": {"electron_mass_mₑ": 23, "electron_masses_by_direction_mₑ": {"in the ab plane": 20, "along c": 33}, "electron_density_of_states_mass_mₑ": 13, "effective_density_of_conduction_states_at_300_K_per_cm3": 1.2e+21, "conduction_bottom_at": "Γ", "distance_to_the_next_conduction_band_of_its_spin_eV": 0.0, "distance_to_the_conduction_bottom_of_the_other_spin_eV": 0.49, "hole_mass_mₑ": 19, "hole_masses_by_direction_mₑ": {"in the ab plane": 19, "along c": 20}, "hole_density_of_states_mass_mₑ": 7.4, "effective_density_of_valence_states_at_300_K_per_cm3": 5.1e+20, "valence_top_at": "zone-boundary point k = (0, 1, 0.5)", "distance_to_the_next_valence_band_of_its_spin_eV": 0.48, "distance_to_the_valence_top_of_the_other_spin_eV": 1.89}, "structure": {"cell": {"a": 8.512, "c": 7.394}, "sites": [["Rb", "3a", 0, 0, 0], ["Li", "18g", 0.3475, 0, 0.5], ["Np", "3b", 0, 0, 0.5], ["O", "18h", 0.1258, 0.8742, 0.6509]], "relaxed_in": "r²SCAN", "starting_structure": "a guess, made by putting other elements into another crystal's structure, and relaxing or resizing it with learned potentials"}, "ground_state": {"method": "r²SCAN", "program": "dft", "energy_above_hull_meV_per_atom": 0, "magnetic_order": "ferromagnetic", "kind_of_order_is_decided_in_this_method": false}, "notes_on_the_results": {"notes": ["The gap of these bands, 1.16 eV, is well under HSE06's, 3.17, so their edges may be other states than the real ones, or have other shapes.", "The remaining notes are on the crystal's structure and ground state.", "The magnetic order is undecided, since the lowest states are too close to rank with confidence.", "A distortion to a lower symmetry strains the crystal by up to 0.4% and shifts atoms by up to 0.01 Å, which is averaged out in the structure that is given."], "on_the_method": {"known_error": "We have no test on magnets or on bands as narrow as its electrons' and holes', whose masses depend strongly on the functional, and whose real carriers often hop as small polarons."}}, "run_times": {"this_property": ["r²SCAN single point with band energies, 4 runs (14 atoms, 240 k-points, spin-polarised): from 15 s (bands at 116 k-points) to 47 s (bands at 320 k-points) on 16 vCPUs, summing to 1.9 min.", "BoltzTraP2, band interpolation and Boltzmann transport (14 atoms, 6 bands, 168 irreducible k-points): 4 s on 4 vCPUs (AMD EPYC).", "Together these used 31 vCPU-minutes."]}}